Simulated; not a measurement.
{"formula": "C4H5F2NO2", "space_group": "P2_1/c", "property": "band gap under pressure", "method": {"name": "r²SCAN+rVV10, from cells of slightly less and more volume with the shape and atoms relaxed, at 0 K", "program": "dft", "known_error": "In our tests of r²SCAN on nine mostly stiff crystals without moments, the gap's dE/d ln V was on average 1.0 eV from the measured one and its dE/dP 7 meV per GPa, though a soft crystal's error per GPa can be many times that."}, "notes": ["Its molecules, chains or layers are only weakly bound to one another, so the modulus, and any slope per GPa, is rough.", "The remaining notes are on the crystal's structure and ground state.", "In a crystal of molecules, the gap in r²SCAN+rVV10 was typically 35 to 45% narrower than by G₀W₀ in our tests."], "caution": "Some of these results are doubtful; see the notes after them.", "values": {"gap_slope_with_pressure_meV_per_GPa": -9.0, "gap_slope_with_log_volume_eV": 0.15, "least_direct_gap_slope_with_log_volume_eV": 0.15, "hydrostatic_bulk_modulus_GPa": 16.1}, "structure": {"cell": {"a": 9.076, "b": 5.117, "c": 10.502, "beta": 94.87}, "sites": [["C", "4e", 0.1296, 0.1715, 0.1457], ["C", "4e", 0.2329, -0.0179, 0.5117], ["C", "4e", 0.2765, 0.5128, 0.2492], ["C", "4e", 0.3443, 0.5546, 0.1248], ["H", "4e", 0.0765, 0.2159, 0.9584], ["H", "4e", 0.1677, 0.6973, 0.9997], ["H", "4e", 0.19, 0.6582, 0.2588], ["H", "4e", 0.29, 0.0157, 0.4262], ["H", "4e", 0.3608, 0.5202, 0.3292], ["O", "4e", 0.0521, 0.5226, 0.6581], ["O", "4e", 0.2137, 0.2444, 0.7495], ["N", "4e", 0.1387, 0.2039, 0.5342], ["F", "4e", 0.4026, 0.6998, 0.6214], ["F", "4e", 0.4595, 0.1177, 0.6178]], "relaxed_in": "r²SCAN+rVV10", "starting_structure": "a measured one from the Crystallography Open Database"}, "ground_state": {"method": "r²SCAN+rVV10", "program": "dft", "energy_above_hull_meV_per_atom": 249, "band_gap_eV": 6.07, "magnetic_order": "none"}, "notes_on_the_results": {"notes": ["With 2% less and more volume (steps of 0.02 in ln V), and the shape and atoms relaxed, the pressure changes by +0.35 and −0.30 GPa, which is a bulk modulus of 16.1 GPa. Each 1% of volume changes a by 0.19%, b by 0.40% and c by 0.41%, and the angles too.", "The r²SCAN+rVV10 gap changes by −2 meV when squeezed and by +3 meV when stretched, so dE/d ln V is 0.15 eV and dE/dP is −9.0 meV per GPa.", "The gap stays direct, so the least direct gap has nearly the same slope.", "A slope of under 1 eV in the volume is within the method's error, so even its sign is unsure.", "The remaining notes are on the crystal's structure and ground state.", "Its volume ends 9% smaller than in the measured structure from which it began. The calculation leaves out thermal and zero-point expansion."]}, "run_times": {"this_property": ["r²SCAN+rVV10 relaxation in a fixed cell, 9 runs (56 atoms, 80 k-points): from 25 s (2 steps) to 2.7 min (8 steps) on 16 vCPUs (Intel Xeon), summing to 9.2 min.", "r²SCAN+rVV10 single point with band energies, 3 runs (56 atoms, 24 k-points, bands at 39 k-points): 7 to 17 s each on 16 vCPUs, summing to 33 s.", "Together these used 2.6 vCPU-hours."]}}